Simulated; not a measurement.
{"formula": "CaMg14TiO16", "space_group": "P4/mmm", "property": "Bader charges", "method": {"name": "r²SCAN+U (U = 1.4 eV on Ti), with Bader's analysis of the density", "program": "our DFT code", "known_error": "In our tests on over 100 crystals, our DFT code's and VASP's mean charges of an element differed by 0.01 e in the median, and by about 0.3 e at most, in perchlorates, where our DFT code's match a calculation with all the electrons."}, "notes": ["Sites are numbered by element in the order of the structure's list, and are given only where an element's atoms differ by 0.05 e or more.", "A Bader charge is not an oxidation state: in a salt it's usually smaller, and in an alloy it also counts how the atoms share the space.", "Our own script averages the atoms' charges, and gives any maximum of the density on a bond between two like atoms of a non-metal or metalloid to those atoms.", "The remaining notes are on the crystal's structure and ground state.", "In our tests on oxides, the gap in r²SCAN with a U missed measured ones by 0.5 eV on average, and was about as often too wide as too narrow.", "r²SCAN+U can choose the wrong magnetic order, or give one to a crystal that really has none."], "caution": "The crystal's structure or ground state is in some doubt; see the notes after the results.", "structure": {"cell": {"a": 8.531, "c": 4.286}, "sites": [["Ca", "1a", 0, 0, 0], ["Mg", "2f", 0, 0.5, 0], ["Mg", "4j", 0.2522, 0.2522, 0], ["Mg", "4m", 0.2557, 0, 0.5], ["Mg", "4o", 0.2478, 0.5, 0.5], ["Ti", "1c", 0.5, 0.5, 0], ["O", "1b", 0, 0, 0.5], ["O", "1d", 0.5, 0.5, 0.5], ["O", "2e", 0, 0.5, 0.5], ["O", "4k", 0.2504, 0.2504, 0.5], ["O", "4l", 0.2628, 0, 0], ["O", "4n", 0.2444, 0.5, 0]], "relaxed_in": "r²SCAN+U (U = 1.4 eV on Ti)", "starting_structure": "a calculated one from the Materials Project"}, "values": {"mean_charges_e": {"Ca": 1.47, "Mg": 1.74, "Ti": 1.51, "O": -1.71}, "charges_of_unlike_sites_e": {"O1": -1.64, "O2": -1.67, "O3": -1.74, "O4": -1.75, "O5": -1.7, "O6": -1.71}, "mean_basin_volumes_Å3": {"Ca": 9.7, "Mg": 4.6, "Ti": 9.6, "O": 14.3}}, "ground_state": {"method": "r²SCAN+U", "program": "our DFT code", "energy_above_hull_meV_per_atom": 67, "magnetic_order": "antiferromagnetic"}, "notes_on_the_results": {"notes": ["The remaining notes are on the crystal's structure and ground state.", "The lowest calculated mixture of competing phases rests on the fitted energy of Ti, with which that metal's compounds are usually off by 0.1 eV for each of its atoms, and seldom by over 0.3. Alloys and other metal-rich compounds of Ti are left out in r²SCAN+U, and one of them might lower the mixture."]}, "run_times": {"this_property": ["Our DFT code, r²SCAN+U single point with Bader charges (64 atoms, 72 k-points, spin-polarised): 2.3 min on 16 vCPUs (Intel Xeon)."]}}